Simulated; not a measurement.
{"formula": "Ca2Al2Sn2O9", "space_group": "Pbcn", "property": "point defect", "of": {"defect": "O vacancy", "site": ["O", "8d", 0.0146, 0.2279, 0.9259]}, "method": {"name": "HSE06 supercell at one k-point, with the atoms held where r²SCAN left them after a search in PBEsol, and corrected for its size", "program": "VASP 6.6.1, with our DFT code for the band gap and the permittivities, and pydefect 0.10.1 for the correction", "known_error": "Seven anion vacancies' levels were 0.5 eV from measured ones on average."}, "notes": ["Charges from +2 to 0 were calculated, in a supercell of 120 atoms whose images lie 10.5 Å apart. There, at one mean-value k-point, away from Γ, VASP relaxed ten defect structures with PBEsol, and then, with r²SCAN, the best at each charge that the defect held. A relaxation stops, often at its first step in the second functional, once it is predicted to gain under 4 meV more in the first or 8 meV in the second, and that gain is counted. One that runs out of steps may have up to 50 meV left. The size correction (after Kumagai and Oba) uses a static permittivity of 9.0 to 9.9 by axis. Of three sites it is on the one that is lowest at a charge of +2, by 0.43 and 0.52 eV in PBEsol. Its other charges were started only there, and on another site its levels may differ. Of the five sites that O has, only three were calculated.", "VASP then ran HSE06 on three of the defect's structures and on the perfect cell, with the atoms held. Those are the states that were stable in r²SCAN or might become so, and the hybrid hasn't tested any other charge. The valence-band top is the perfect cell's highest level, moved by r²SCAN's step from its k-point to the true top, and the gap of 4.8 eV is HSE06's by our DFT code. These values leave out spin–orbit coupling, which hardly changes the ground state's gap.", "Only the nearest neighbours are listed, so longer bonds may be left out.", "The remaining notes are on the crystal's structure and ground state.", "The gap in r²SCAN is typically 20 to 30% too narrow, by our tests."], "caution": "Some of these results are doubtful; see the notes after them.", "structure": {"cell": {"a": 8.995, "b": 5.5, "c": 14.914}, "sites": [["Ca", "8d", 0.0669, 0.1376, 0.1459], ["Al", "8d", 0.1568, 0.3093, 0.5286], ["Sn", "8d", 0.1554, 0.3661, 0.834], ["O", "4c", 0, 0.4732, 0.25], ["O", "8d", 0.0146, 0.2279, 0.9259], ["O", "8d", 0.1618, 0.3089, 0.4095], ["O", "8d", 0.1674, 0.0353, 0.7723], ["O", "8d", 0.2271, 0.4199, 0.0717]], "relaxed_in": "r²SCAN", "starting_structure": "a measured one from the Crystallography Open Database"}, "values": {"host_band_gap_eV": 4.84, "stable_charges": [2, 0], "further_charges_may_be_stable": true, "transition_levels": [{"charges": "+2/0", "above_valence_band_eV": 3.22, "below_conduction_band_eV": 1.62}]}, "ground_state": {"method": "r²SCAN", "program": "our DFT code", "energy_above_hull_meV_per_atom": 0, "magnetic_order": "none"}, "notes_on_the_results": {"notes": ["As the Fermi level rises through the gap, the defect's charge goes from +2 to 0. (+2/0) lies 3.22 eV above the valence-band top and 1.62 eV below the conduction-band bottom. It takes more than one electron at once, but there the charge +1 lies 0.10 eV higher, so near that a negative U isn't shown. No negative state was found to be stable in the gap.", "Counting from the valence-band top, the study from r²SCAN's energies, in the same gap, has (+2/0) at 3.15 eV.", "At a charge of +2, one Al atom nearby moves 1.1 Å away from the site, and then has 4 O at 1.73 to 1.88 Å. At a charge of 0, its nearest Al (at first 1.74 Å away) moves about 0.1 Å inwards, and its nearest Sn (at first 2.02 Å away) moves about 0.3 Å inwards.", "At a charge of +1, HSE06 leaves a force of 0.7 eV/Å, net of any in the perfect cell, on an atom of a localised state that misses being stable by 0.10 eV, so that state might gain up to some tenths of an eV by relaxing.", "No run was made at a negative charge, since the search stops where PBEsol shows no level of the defect's own for more electrons, so such a state isn't ruled out.", "HSE06 often makes so wide a gap too narrow, by a few tenths of an eV or, in the widest, by over 2 eV, so levels may lie further from one edge or both than is given, and one just inside the true gap may be missed."]}, "run_times": {"this_property": ["Our DFT code, HSE06 single point with band energies (60 atoms, 8 k-points, bands at 1 k-point): 2.9 min on 32 vCPUs (Intel Xeon).", "Our DFT code, r²SCAN single point with band energies (60 atoms, 30 k-points, bands at 4 k-points): 17 s on 16 vCPUs (Intel Xeon).", "Our DFT code, r²SCAN DFPT Γ-point phonons, permittivity and Born charges with their ground state (60 atoms, 12 k-points, further k-points of its own for the field's response): 10 s on one H100 GPU.", "pydefect, finite-size charge corrections, 10 runs: 2 to 4 s each on 4 vCPUs (AMD EPYC), summing to 27 s.", "Its runs, timed or not, include those on the perfect crystal, and the semilocal search for the defect's structures."]}}